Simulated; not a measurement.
{"formula": "Ca2La4As3N2", "space_group": "I4/mmm", "property": "plasma frequency and Fermi velocity", "method": {"name": "r²SCAN+rVV10", "program": "The DFT code and BoltzTraP2 26.3.1", "known_error": "In our tests on 28 metals, its plasma frequencies missed the measured ones by 13% in the median and were mostly too high, most of all in the magnets Fe and FeSn, at 1.7 and 2.6 times the measured."}, "notes": ["BoltzTraP2 interpolated the bands from 198 irreducible k-points. The sums over the Fermi surface are at 300 K, without spin–orbit coupling. The plasma frequency is Drude's, unscreened. All electrons are taken to have one mean free path λ, which isn't calculated. Correlations that make electrons heavier are left out."], "structure": {"cell": {"a": 4.846, "c": 24.048}, "sites": [["Ca", "4e", 0, 0, 0.298], ["La", "8g", 0, 0.5, 0.0869], ["As", "2a", 0, 0, 0], ["As", "4e", 0, 0, 0.1759], ["N", "4e", 0, 0, 0.3951]], "relaxed_in": "r²SCAN+rVV10", "starting_structure": "a calculated one from the Alexandria database"}, "values": {"plasma_frequency_eV": 2.04, "rms_fermi_velocity_1e5_m_per_s": 4.05, "resistivity_times_mean_free_path_1e-16_ohm_m2": 50.7, "lowest_plasma_frequency_eV": 0.42, "highest_plasma_frequency_eV": 2.48, "resistivity_times_mean_free_path_along_best_axis_1e-16_ohm_m2": 34.4, "resistivity_times_mean_free_path_along_worst_axis_1e-16_ohm_m2": 906}, "ground_state": {"method": "r²SCAN+rVV10", "program": "dft", "energy_above_hull_meV_per_atom": 101, "magnetic_order": "none"}, "notes_on_the_results": {"notes": ["The plasma frequency is 2.48 eV in the ab plane and 0.42 along c, with a root mean square of 2.04. On their own k-mesh, these sums have 0.25 states per eV and atom at the Fermi level.", "The resistivity times λ is 34.4 × 10⁻¹⁶ Ω m² in the ab plane and 906 along c, with a harmonic mean of 50.7."]}, "run_times": {"this_property": ["r²SCAN+rVV10 single point with band energies, 5 runs (11 atoms, 243 k-points): from 14 s (bands at 35 k-points) to 30 s (bands at 320 k-points) on 16 vCPUs (Intel Xeon), summing to 1.7 min.", "BoltzTraP2, band interpolation and Boltzmann transport, 3 runs (11 atoms, 3 bands): from 2 s (35 irreducible k-points) to 2 s (198 irreducible k-points) on 4 vCPUs (AMD EPYC), summing to 6 s.", "Together these used 28 vCPU-minutes."]}}